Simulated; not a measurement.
{"formula": "Pd3InP", "space_group": "P1", "property": "band gap", "method": {"name": "HSE06, without phonons or spin–orbit coupling, but for the values that name the coupling", "program": "dft", "known_error": "In our tests HSE06 closed several narrow gaps, of up to 0.3 eV, and an optical one of 0.75 eV. A zero can also be false where the real crystal has a lower symmetry."}, "caution": "The crystal's structure or ground state is in some doubt; see the notes after the results.", "values": {"band_gap_eV": 0.0, "band_gap_with_spin_orbit_eV": 0.0}, "structure": {"cell": {"a": 4.636, "b": 5.533, "c": 6.604, "alpha": 83.93, "beta": 86.22, "gamma": 89.12}, "sites": [["Pd", "1a", 0, 0, 0], ["Pd", "1a", 0.021, 0.2994, 0.3565], ["Pd", "1a", 0.0881, 0.8515, 0.5914], ["Pd", "1a", 0.115, 0.508, 0.9499], ["Pd", "1a", 0.6258, 0.7531, 0.3363], ["Pd", "1a", 0.6599, 0.321, 0.7194], ["In", "1a", 0.5383, 0.2382, 0.1568], ["In", "1a", 0.5755, 0.793, 0.7959], ["P", "1a", 0.1348, 0.71, 0.2665], ["P", "1a", 0.1706, 0.2435, 0.6897]], "relaxed_in": "r²SCAN", "starting_structure": "a calculated one from the Alexandria database"}, "ground_state": {"method": "r²SCAN", "program": "dft", "energy_above_hull_meV_per_atom": 83, "band_gap_eV": 0.0, "magnetic_order": "none"}, "notes_on_the_results": {"notes": ["When HSE06 is made self-consistent with spin–orbit coupling, there is still no gap.", "The remaining notes are on the crystal's structure and ground state.", "Started from a learned potential's guess instead, DFT relaxes the crystal into another form, with space group P1 and 16.99 Å³ per atom, which is 13 meV per atom lower, and which the energy above the hull doesn't count."]}, "run_times": {"this_property": ["HSE06 single point with band energies (10 atoms, 90 k-points, bands at 7 k-points): 68 s on 16 vCPUs (Intel Xeon).", "r²SCAN+SOC single point with band energies (10 atoms, 160 k-points, with a search for the band edges over many further k-points): 73 s on 16 vCPUs (Intel Xeon).", "HSE06+SOC single point with band energies (10 atoms, 90 k-points, bands at 4 k-points): 8.6 min on 32 vCPUs (Intel Xeon).", "Together these used 5.2 vCPU-hours."]}}